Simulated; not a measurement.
{"formula": "Sr4Zr4O11", "space_group": "P1", "property": "infrared spectrum", "method": {"name": "r²SCAN, from the harmonic vibrations at Γ and the Born charges", "program": "dft", "known_error": "In our tests of r²SCAN on 200 measured infrared and Raman lines of 41 crystals, half of the frequencies were within 1.6% and nine in ten within 7%, soft ones worst, but no intensity was compared with a measurement."}, "notes": ["By symmetry, the optical modes are 54A, seen in both Raman and infrared spectra.", "Only a few kinds of bond are examined in naming a mode's motion, so it may also stretch others.", "The lines are at their harmonic, transverse frequencies. Stability away from Γ wasn't calculated. Intensities are areas, averaged over directions and for a mole of the formula as it's written. A relative one has the largest as 100. Only the main shares of the kinetic energy are given."], "caution": "Some of these results are doubtful; see the notes after them.", "structure": {"cell": {"a": 5.814, "b": 5.828, "c": 8.22, "alpha": 89.85, "beta": 89.99, "gamma": 90.02}, "sites": [["Sr", "1a", 0, 0, 0], ["Sr", "1a", 0.0069, 0.0442, 0.499], ["Sr", "1a", 0.5013, 0.5521, 0.4999], ["Sr", "1a", 0.5124, 0.4985, 0.0065], ["Zr", "1a", 0.0032, 0.5232, 0.7533], ["Zr", "1a", 0.0079, 0.5227, 0.2521], ["Zr", "1a", 0.5043, 0.0225, 0.7543], ["Zr", "1a", 0.5052, 0.0242, 0.253], ["O", "1a", 0.0782, 0.5422, 0.0039], ["O", "1a", 0.2235, 0.8064, 0.2934], ["O", "1a", 0.2296, 0.7948, 0.7117], ["O", "1a", 0.2938, 0.31, 0.289], ["O", "1a", 0.4327, 0.0345, 0.0045], ["O", "1a", 0.5735, 0.014, 0.5061], ["O", "1a", 0.7272, 0.7453, 0.7972], ["O", "1a", 0.7224, 0.7385, 0.2227], ["O", "1a", 0.7749, 0.2488, 0.7937], ["O", "1a", 0.7926, 0.2374, 0.2154], ["O", "1a", 0.9391, 0.5, 0.5057]], "relaxed_in": "r²SCAN", "starting_structure": "a calculated one from the Open Quantum Materials Database"}, "values": {"infrared_active_lines": 54, "strongest_line_cm-1": 490, "its_intensity_km_per_mol": 2510, "total_intensity_km_per_mol": 28270, "highest_polar_longitudinal_frequency_cm-1": 782, "lines": [{"frequency_cm-1": 75, "symmetry": "A", "relative_intensity": 5, "raman_active": true, "kinetic_energy": "Sr 58%, O 37%"}, {"frequency_cm-1": 85, "symmetry": "A", "relative_intensity": 6, "raman_active": true, "kinetic_energy": "Sr 71%, O 18%"}, {"frequency_cm-1": 94, "symmetry": "A", "relative_intensity": 0, "raman_active": true, "kinetic_energy": "Sr 70%, O 16%"}, {"frequency_cm-1": 97, "symmetry": "A", "relative_intensity": 16, "raman_active": true, "kinetic_energy": "Sr 66%, O 20%"}, {"frequency_cm-1": 102, "symmetry": "A", "relative_intensity": 15, "raman_active": true, "kinetic_energy": "Sr 53%, O 44%"}, {"frequency_cm-1": 110, "symmetry": "A", "relative_intensity": 24, "raman_active": true, "kinetic_energy": "Sr 50%, O 45%"}, {"frequency_cm-1": 115, "symmetry": "A", "relative_intensity": 12, "raman_active": true, "kinetic_energy": "Sr 74%, O 23%"}, {"frequency_cm-1": 120, "symmetry": "A", "relative_intensity": 2, "raman_active": true, "kinetic_energy": "Sr 59%, O 41%"}, {"frequency_cm-1": 123, "symmetry": "A", "relative_intensity": 6, "raman_active": true, "kinetic_energy": "Sr 65%, O 17%, Zr 17%"}, {"frequency_cm-1": 126, "symmetry": "A", "relative_intensity": 29, "raman_active": true, "kinetic_energy": "Sr 43%, Zr 33%, O 24%"}, {"frequency_cm-1": 128, "symmetry": "A", "relative_intensity": 9, "raman_active": true, "kinetic_energy": "Zr 61%, Sr 23%, O 17%"}, {"frequency_cm-1": 130, "symmetry": "A", "relative_intensity": 15, "raman_active": true, "kinetic_energy": "Sr 51%, Zr 26%, O 23%"}, {"frequency_cm-1": 136, "symmetry": "A", "relative_intensity": 5, "raman_active": true, "kinetic_energy": "Sr 51%, O 39%"}, {"frequency_cm-1": 140, "symmetry": "A", "relative_intensity": 2, "raman_active": true, "kinetic_energy": "Zr 87%"}, {"frequency_cm-1": 142, "symmetry": "A", "relative_intensity": 17, "raman_active": true, "kinetic_energy": "Sr 54%, O 31%, Zr 16%"}, {"frequency_cm-1": 148, "symmetry": "A", "relative_intensity": 4, "raman_active": true, "kinetic_energy": "Sr 77%"}, {"frequency_cm-1": 157, "symmetry": "A", "relative_intensity": 10, "raman_active": true, "kinetic_energy": "Sr 51%, O 26%, Zr 23%"}, {"frequency_cm-1": 168, "symmetry": "A", "relative_intensity": 2, "raman_active": true, "kinetic_energy": "Sr 64%, O 33%"}, {"frequency_cm-1": 185, "symmetry": "A", "relative_intensity": 38, "raman_active": true, "kinetic_energy": "O 59%, Zr 31%"}, {"frequency_cm-1": 192, "symmetry": "A", "relative_intensity": 79, "raman_active": true, "kinetic_energy": "O 54%, Zr 34%"}, {"frequency_cm-1": 195, "symmetry": "A", "relative_intensity": 65, "raman_active": true, "kinetic_energy": "O 61%, Zr 33%"}, {"frequency_cm-1": 204, "symmetry": "A", "relative_intensity": 94, "raman_active": true, "kinetic_energy": "O 58%, Zr 39%"}, {"frequency_cm-1": 207, "symmetry": "A", "relative_intensity": 44, "raman_active": true, "kinetic_energy": "O 57%, Zr 37%"}, {"frequency_cm-1": 215, "symmetry": "A", "relative_intensity": 30, "raman_active": true, "kinetic_energy": "O 67%, Zr 28%"}, {"frequency_cm-1": 224, "symmetry": "A", "relative_intensity": 26, "raman_active": true, "kinetic_energy": "O 64%, Zr 30%"}, {"frequency_cm-1": 232, "symmetry": "A", "relative_intensity": 29, "raman_active": true, "kinetic_energy": "O 64%, Zr 33%"}, {"frequency_cm-1": 241, "symmetry": "A", "relative_intensity": 25, "raman_active": true, "kinetic_energy": "O 77%, Zr 19%"}, {"frequency_cm-1": 249, "symmetry": "A", "relative_intensity": 30, "raman_active": true, "kinetic_energy": "O 73%, Zr 25%"}, {"frequency_cm-1": 250, "symmetry": "A", "relative_intensity": 16, "raman_active": true, "kinetic_energy": "O 79%, Zr 17%"}, {"frequency_cm-1": 260, "symmetry": "A", "relative_intensity": 11, "raman_active": true, "kinetic_energy": "O 64%, Zr 28%"}, {"frequency_cm-1": 266, "symmetry": "A", "relative_intensity": 3, "raman_active": true, "kinetic_energy": "O 83%"}, {"frequency_cm-1": 299, "symmetry": "A", "relative_intensity": 11, "raman_active": true, "kinetic_energy": "O 61%, Zr 38%"}, {"frequency_cm-1": 304, "symmetry": "A", "relative_intensity": 12, "raman_active": true, "kinetic_energy": "O 71%, Zr 27%"}, {"frequency_cm-1": 305, "symmetry": "A", "relative_intensity": 8, "raman_active": true, "kinetic_energy": "O 90%"}, {"frequency_cm-1": 316, "symmetry": "A", "relative_intensity": 25, "raman_active": true, "kinetic_energy": "O 61%, Zr 39%"}, {"frequency_cm-1": 317, "symmetry": "A", "relative_intensity": 24, "raman_active": true, "kinetic_energy": "Zr 74%, O 26%"}, {"frequency_cm-1": 323, "symmetry": "A", "relative_intensity": 15, "raman_active": true, "kinetic_energy": "O 65%, Zr 35%"}, {"frequency_cm-1": 349, "symmetry": "A", "relative_intensity": 11, "raman_active": true, "kinetic_energy": "O 78%, Zr 19%"}, {"frequency_cm-1": 356, "symmetry": "A", "relative_intensity": 4, "raman_active": true, "kinetic_energy": "O 47%, Zr 47%"}, {"frequency_cm-1": 379, "symmetry": "A", "relative_intensity": 0, "raman_active": true, "kinetic_energy": "O 52%, Zr 43%"}, {"frequency_cm-1": 399, "symmetry": "A", "relative_intensity": 3, "raman_active": true, "kinetic_energy": "O 98%"}, {"frequency_cm-1": 417, "symmetry": "A", "relative_intensity": 2, "raman_active": true, "kinetic_energy": "O 100%"}, {"frequency_cm-1": 433, "symmetry": "A", "relative_intensity": 13, "raman_active": true, "kinetic_energy": "O 70%, Zr 30%"}, {"frequency_cm-1": 452, "symmetry": "A", "relative_intensity": 3, "raman_active": true, "kinetic_energy": "O 98%", "motion": "stretches Zr–O"}, {"frequency_cm-1": 467, "symmetry": "A", "relative_intensity": 20, "raman_active": true, "kinetic_energy": "O 99%", "motion": "stretches Zr–O"}, {"frequency_cm-1": 481, "symmetry": "A", "relative_intensity": 22, "raman_active": true, "kinetic_energy": "O 99%", "motion": "stretches Zr–O"}, {"frequency_cm-1": 486, "symmetry": "A", "relative_intensity": 93, "raman_active": true, "kinetic_energy": "O 98%", "motion": "stretches Zr–O"}, {"frequency_cm-1": 490, "symmetry": "A", "relative_intensity": 100, "raman_active": true, "kinetic_energy": "O 97%", "motion": "stretches Zr–O"}, {"frequency_cm-1": 503, "symmetry": "A", "relative_intensity": 82, "raman_active": true, "kinetic_energy": "O 99%", "motion": "stretches Zr–O"}, {"frequency_cm-1": 544, "symmetry": "A", "relative_intensity": 0, "raman_active": true, "kinetic_energy": "O 100%", "motion": "stretches Zr–O"}, {"frequency_cm-1": 550, "symmetry": "A", "relative_intensity": 0, "raman_active": true, "kinetic_energy": "O 100%", "motion": "stretches Zr–O"}, {"frequency_cm-1": 712, "symmetry": "A", "relative_intensity": 8, "raman_active": true, "kinetic_energy": "O 100%", "motion": "stretches Zr–O"}, {"frequency_cm-1": 714, "symmetry": "A", "relative_intensity": 2, "raman_active": true, "kinetic_energy": "O 99%", "motion": "stretches Zr–O"}, {"frequency_cm-1": 781, "symmetry": "A", "relative_intensity": 0, "raman_active": true, "kinetic_energy": "O 100%", "motion": "stretches Zr–O"}]}, "ground_state": {"method": "r²SCAN", "program": "dft", "energy_above_hull_meV_per_atom": 58, "magnetic_order": "none"}, "notes_on_the_results": {"notes": ["The second strongest line, at 204 cm⁻¹, is 94% as strong as the strongest, so a small error could make them change places.", "The Born charges, as means over directions and each element's atoms, are 2.46 for Sr, 5.78 for Zr and −3.00 for O. A line's dipole needn't follow from the mean Born charges, since their principal values run from 4.60 to 6.78 for Zr and from −6.60 to −1.48 for O.", "The remaining notes are on the crystal's structure and ground state.", "At its size, the gap in r²SCAN is typically 20 to 40% too narrow, by our tests, and can be under half the real one."]}, "run_times": {"this_property": ["r²SCAN DFPT Γ-point phonons, permittivity and Born charges with their ground state (19 atoms, 150 k-points, further k-points of its own for the field's response): 6.9 min on 16 vCPUs (Intel Xeon)."]}}